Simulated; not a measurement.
{"formula": "C11H12F6", "space_group": "P-1", "property": "spin–orbit splittings at the band edges", "method": {"name": "r²SCAN with spin–orbit coupling", "program": "dft", "known_error": "In our tests on 11 semiconductors with no atom heavier than tellurium, r²SCAN's split-off energies were typically 5% under the measured ones (in Carrier and Wei, arXiv:cond-mat/0403409), while its gaps are usually too narrow, and its spin splittings have had only one test against measurement (Sakano et al., arXiv:1205.3005)."}, "notes": ["The bands, and so the gap, were made self-consistent with spin–orbit coupling, with no atom moved.", "The crystal has an inversion, which with time reversal keeps every level twofold, so no band's spins are split.", "Coordinates of k are in the reciprocal axes of the conventional cell.", "The remaining notes are on the crystal's structure and ground state.", "In a crystal of molecules, the gap in r²SCAN+rVV10 was typically 35 to 45% narrower than by G₀W₀ in our tests."], "values": {"r²SCAN_gap_without_the_coupling_eV": 3.89, "r²SCAN_gap_with_the_coupling_eV": 3.89, "valence_top_at": "zone-boundary point k = (0.5, 0, 0)", "conduction_bottom_at": "near k = (−0.04, 0.5, 0.25)", "valence_spin_splitting_meV": 0, "valence_spin_splitting_coefficient_α_eV_Å": 0, "conduction_spin_splitting_meV": 0, "conduction_spin_splitting_coefficient_α_eV_Å": 0}, "structure": {"cell": {"a": 4.772, "b": 9.45, "c": 12.211, "alpha": 74.61, "beta": 91.13, "gamma": 77.4}, "sites": [["C", "2i", 0.0215, 0.4427, 0.3034], ["C", "2i", 0.0412, 0.5921, 0.2321], ["C", "2i", 0.1375, 0.1606, 0.3702], ["C", "2i", 0.1401, 0.3005, 0.7329], ["C", "2i", 0.175, 0.5385, 0.6204], ["C", "2i", 0.2011, 0.2997, 0.2884], ["C", "2i", 0.2223, 0.773, 0.0737], ["C", "2i", 0.2337, 0.6093, 0.1369], ["C", "2i", 0.2942, 0.374, 0.6364], ["C", "2i", 0.2929, 0.0166, 0.3481], ["C", "2i", 0.3776, 0.7861, 0.9674], ["H", "2i", 0.0007, 0.8372, 0.0477], ["H", "2i", 0.0916, 0.8376, 0.6367], ["H", "2i", 0.1664, 0.2962, 0.2005], ["H", "2i", 0.1737, 0.1797, 0.7674], ["H", "2i", 0.174, 0.5505, 0.0769], ["H", "2i", 0.1972, 0.1539, 0.4585], ["H", "2i", 0.2374, 0.626, 0.5553], ["H", "2i", 0.2548, 0.3419, 0.5584], ["H", "2i", 0.321, 0.8283, 0.1268], ["H", "2i", 0.4294, 0.3, 0.3001], ["H", "2i", 0.4564, 0.5514, 0.1698], ["H", "2i", 0.5294, 0.3418, 0.6553], ["F", "2i", 0.2055, 0.0024, 0.2468], ["F", "2i", 0.2526, 0.8945, 0.4285], ["F", "2i", 0.2597, 0.7313, 0.8906], ["F", "2i", 0.3773, 0.9309, 0.914], ["F", "2i", 0.3429, 0.2903, 0.012], ["F", "2i", 0.4181, 0.9973, 0.6512]], "relaxed_in": "r²SCAN+rVV10", "starting_structure": "a measured one from the Crystallography Open Database"}, "ground_state": {"method": "r²SCAN+rVV10", "program": "dft", "energy_above_hull_meV_per_atom": 180, "magnetic_order": "none"}, "notes_on_the_results": {"notes": ["Without the coupling, neither edge is a threefold level that lies clear of the other bands, so no split-off energy is given.", "The remaining notes are on the crystal's structure and ground state.", "Its volume ends 7% smaller than in the measured structure from which it began. The calculation leaves out thermal and zero-point expansion."]}, "run_times": {"this_property": ["r²SCAN single point, 2 runs (58 atoms): 12 s (24 k-points) and 53 s (96 k-points) on 16 vCPUs (Intel Xeon).", "r²SCAN single point with band energies, 2 runs (58 atoms, 24 k-points): 33 s (bands at 107 k-points) and 43 s (bands at 75 k-points) on 16 vCPUs (Intel Xeon).", "r²SCAN+SOC single point with band energies (58 atoms, 24 k-points, with a search for the band edges over many further k-points): 48 s on 16 vCPUs (Intel Xeon).", "Together these used 50 vCPU-minutes."]}}